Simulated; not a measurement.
{"formula": "RbAg3GeS4", "space_group": "P2_1/m", "property": "orbital make-up of the electronic states", "method": {"name": "r²SCAN+rVV10, with Löwdin's projections of the states", "program": "our DFT code", "known_error": "In our tests on 61 crystals, our DFT code and VASP agreed within 0.05 eV on a centre and 1 point on a share nine times in ten, but another choice of orbitals often changes a share by 10 to 60% of itself, and typically moves a centre by 0.1 eV, or by 0.3 for an early metal's d and 0.7 for a metal's p."}, "notes": ["Our DFT code projects the states on free atoms' orbitals, made orthogonal by Löwdin's method, and our own script averages over energy, so counts and shares are approximate.", "A shell's centre is the mean energy of the middle 80% of its filled states, over all its element's atoms, and its marks are the means around their 10% and 90% points. Its count includes its share of the bonds, so a formally empty shell has one too.", "Energies are from the valence-band top, and states are counted down to −12 eV, or −17 for Rb 4p, Ge 4s, Ge 4p and S 3p. A shell may have gaps between its marks, so its centre is a mean and needn't be a level. Weight in a distant band can pull a mark far out, and the centre too.", "The shares of the highest filled and the lowest empty state are means over any states that are degenerate with them. Those within 0.3 eV can differ, since a flatter band nearby can outweigh that state.", "These states are calculated without spin–orbit coupling, which would split Rb 4p.", "The remaining notes are on the crystal's structure and ground state.", "r²SCAN+rVV10 puts Cu's and Ag's filled d levels too high, so such a compound's gap is typically 0.6 to 1.1 eV too narrow, and can close."], "caution": "Some of these results are doubtful; see the notes after them.", "structure": {"cell": {"a": 6.309, "b": 7.274, "c": 9.978, "beta": 105.23}, "sites": [["Rb", "2e", 0.1567, 0.25, 0.3528], ["Ag", "2e", 0.5692, 0.25, 0.6966], ["Ag", "4f", 0.3084, 0.5493, 0.0442], ["Ge", "2e", 0.129, 0.25, 0.7758], ["S", "2e", 0.0414, 0.25, 0.982], ["S", "2e", 0.8609, 0.25, 0.5858], ["S", "4f", 0.3318, -0.0027, 0.7737]], "relaxed_in": "r²SCAN+rVV10", "starting_structure": "a calculated one from the Open Quantum Materials Database"}, "values": {"filled_shells": {"Rb 4p": {"electrons_per_atom": 6.0, "centre_eV": -10.99, "lower_mark_eV": -11.1, "upper_mark_eV": -10.9}, "Ag 4d": {"electrons_per_atom": 9.8, "centre_eV": -3.61, "lower_mark_eV": -4.9, "upper_mark_eV": -1.9}, "Ge 4s": {"electrons_per_atom": 1.2, "centre_eV": -10.4, "lower_mark_eV": -14.5, "upper_mark_eV": -6.6}, "Ge 4p": {"electrons_per_atom": 2.2, "centre_eV": null, "lower_mark_eV": null, "upper_mark_eV": -2.7}, "S 3p": {"electrons_per_atom": 4.8, "centre_eV": -2.86, "lower_mark_eV": -5.7, "upper_mark_eV": -0.6}}, "shares_within_0.3_eV_of_the_valence_band_top_percent": {"S 3p": 71, "Ag 4d": 26, "Ge 4p": 1, "the rest": 3}, "shares_within_0.3_eV_of_the_conduction_band_bottom_percent": {"S 3p": 26, "Ge 4s": 10, "Ag 4d": 4, "Ge 4p": 1, "the rest": 60}, "shares_of_the_highest_filled_state_percent": {"S 3p": 73, "Ag 4d": 25, "Ge 4p": 1, "the rest": 2}, "shares_of_the_lowest_empty_state_percent": {"S 3p": 17, "Ag 4d": 6, "Ge 4s": 4, "the rest": 73}}, "ground_state": {"method": "r²SCAN+rVV10", "program": "our DFT code", "energy_above_hull_meV_per_atom": 52, "magnetic_order": "none"}, "notes_on_the_results": {"notes": ["Part of Ge 4p lies far down, among the s bands, which pull its lower mark down to −13.0 eV, and can pull its centre too, which comes out at −6.90 eV, so neither is given as a value.", "The highest energy at which Rb 4p holds most of the states is −10.88 eV, and the next band begins 2.80 eV above that.", "The rest of the states lies in shells that aren't named, such as most elements' outer s, or in no orbital, as between the atoms. At the conduction-band bottom it is so large that the named shells are a poor description. Most metals' empty p shells aren't projected on, so their neighbours' counts and shares take in part of that weight."]}, "run_times": {"this_property": ["Our DFT code, r²SCAN+rVV10 single point with density of states (18 atoms, 48 k-points, 432-point k-mesh for the density of states): 69 s on 16 vCPUs (Intel Xeon)."]}}